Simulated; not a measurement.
{"material": "amorphous Ta₅₁Zr₂₆Ti₂₃ oxide", "family": "optical oxide films and glasses", "design": {"base": "Ta", "second": "Ti", "second_percent": 23, "third": "Zr", "third_percent": 26, "fourth": null, "fourth_percent": 0}, "nominal_atomic_percent": {"O": 69.28, "Ta": 15.67, "Ti": 7.07, "Zr": 7.99}, "method": "One cell of this glass, which learned potentials quenched from the melt and DFT then relaxed. One cell's values scatter about the glass's. Springs kept the hot anions from pairing. So fast a quench leaves more disorder than a real glass has, and the composition may really crystallise or unmix. VASP then calculated the cells in r²SCAN+rVV10 at one k-point, without spin. A cell counts as relaxed if no force is over 0.15 eV/Å. A learned potential proposes how the ions follow a strain or a field, and directions in which it slides are pinned. That can leave one cell's modulus a fifth too high. The moduli are Voigt's averages, an upper bound. Neighbours are counted within 1.32 times the cation's usual distance to its three nearest anions, and their means are over the cations. The mean bond length averages each kind of bond's median. The formation energy is from the elements' crystals and molecules, whose runs had their own cutoff and k-meshes, with no correction. The electrons' responses are plain r²SCAN's. The spectrum is of independent electrons on a finer mesh, with the empty bands raised by HSE06's shift. Tauc's line is fitted where α is 30,000 to 200,000 per cm, and no gap is given where it ends well below the cells' lowest transitions. The index is at 633 nm, from ε∞ in a finite field, with that spectrum's dispersion.", "check_against_measurements": {"summary": "Against measurements on dense films and bulk glasses of oxides and oxynitrides, this method's mean error, and its root-mean-square error in a change, were: density 1% low and 5% (45 cases); Young's modulus 18% low and 21% (29 cases); index 1% high and 3% (34 cases); dielectric constant κ 3% low and 37% (76 cases); Tauc gap 13% low and 23% (31 cases, and 1 with no value). Over amorphous materials of all sorts, they were 1% high and 2% for 50 bond lengths, and 1% high and 13% for 53 coordination numbers. No formation energy or thermal conductivity was compared.", "properties": {"density": {"bar": "met", "least_change_taken_as_resolved": "12%"}, "Young's modulus": {"bar": "missed, with an error in a change of 21% (23% among films), against a bar of 11% and 64% for predicting no change", "least_change_taken_as_resolved": "26%"}, "refractive index": {"bar": "missed, with an error in a change of 4.1% among films, against a bar of 3.5% and 19% for predicting no change", "least_change_taken_as_resolved": "7%"}, "dielectric constant κ": {"bar": "missed, with an error in a change of 37% (45% among films), against a bar of 15% and 90% for predicting no change", "least_change_taken_as_resolved": "57%"}, "Tauc gap": {"bar": "missed, with an error in a change of 23%, against a bar of 9% and 39% for predicting no change", "least_change_taken_as_resolved": "26%"}, "mean bond length": {"bar": "missed, with an error in a change of 2.7% among films, against a bar of 2% and 22% for predicting no change", "least_change_taken_as_resolved": "4%"}, "mean coordination number": {"bar": "missed, with an error in a change of 13% (15% among films), against a bar of 10% and 69% for predicting no change", "least_change_taken_as_resolved": "17%"}}}, "atoms_in_the_cell": {"O": 70, "Ta": 16, "Ti": 7, "Zr": 8}, "density_g_per_cm3": 6.076, "youngs_modulus_gpa": 93.191, "mean_coordination": 5.484, "mean_bond_length_angstrom": 1.972, "formation_energy_ev_per_atom": -3.231, "static_dielectric_constant": 18.051, "refractive_index": 2.118, "tauc_gap_ev": 4.689, "bulk_modulus_gpa": 73.083, "shear_modulus_gpa": 36.191, "electronic_dielectric_constant": 4.301, "hse06_gap_between_levels_at_gamma_ev": 4.664, "failures": [], "structure_from_the_learned_potential": {"cubic_cell_side_angstrom": 11.133, "positions_angstrom": {"O": [[6.02, 7.607, 1.269], [7.695, 7.297, 3.604], [3.918, 3.425, 3.273], [7.386, 3.598, 4.518], [4.951, 10.811, 8.001], [0.26, 5.031, 6.508], [10.969, 0.935, 3.015], [2.619, 3.217, 9.684], [3.923, 6.653, 3.462], [0.565, 7.73, 7.984], [6.073, 5.209, 2.936], [7.084, 1.357, 2.633], [4.743, 9.997, 10.539], [0.956, 6.14, 3.414], [5.214, 4.282, 9.3], [6.998, 9.05, 9.391], [10.556, 2.904, 9.712], [0.307, 0.094, 9.987], [9.77, 2.992, 6.25], [8.463, 8.163, 0.406], [3.023, 5.702, 8.177], [2.504, 6.785, 10.636], [0.773, 2.281, 7.815], [4.714, 6.272, 6.034], [1.543, 10.773, 1.216], [4.998, 7.4, 10.044], [1.134, 10.297, 7.386], [9.385, 1.451, 0.835], [9.273, 4.233, 1.003], [9.821, 10.206, 1.387], [8.933, 4.457, 8.158], [0.562, 8.692, 2.482], [5.45, 8.422, 4.393], [2.998, 4.204, 5.633], [3.825, 1.649, 0.691], [3.311, 8.7, 1.32], [2.665, 1.169, 3.162], [4.735, 10.602, 2.942], [2.711, 0.723, 8.927], [7.521, 10.074, 2.826], [8.057, 8.555, 6.331], [7.373, 0.223, 8.099], [3.64, 8.764, 6.911], [6.562, 4.872, 7.192], [10.01, 6.705, 2.023], [1.494, 3.835, 2.764], [2.417, 9.265, 9.326], [7.462, 6.071, 9.872], [5.933, 3.305, 1.007], [5.337, 1.669, 4.573], [3.294, 4.176, 0.664], [6.804, 10.878, 5.525], [0.69, 4.968, 0.513], [1.085, 2.1, 0.565], [10.127, 3.468, 3.664], [5.49, 1.555, 9.766], [9.755, 9.772, 8.247], [9.653, 0.452, 5.501], [7.631, 3.133, 10.027], [7.213, 2.471, 6.965], [10.517, 8.027, 4.955], [4.397, 2.621, 6.872], [7.216, 11.063, 0.08], [2.112, 6.798, 5.562], [8.759, 5.693, 5.751], [1.196, 2.077, 5.198], [3.398, 0.336, 6.001], [2.513, 8.952, 4.277], [0.703, 5.07, 8.915], [0.01, 8.395, 10.613]], "Ta": [[10.66, 3.777, 7.823], [2.558, 2.495, 1.804], [2.031, 5.022, 10.456], [6.149, 10.851, 9.62], [10.221, 8.314, 1.088], [3.955, 7.808, 5.346], [4.784, 2.986, 10.763], [1.306, 1.762, 9.553], [10.602, 1.925, 4.645], [3.549, 8.454, 10.626], [0.291, 9.516, 8.961], [3.018, 10.501, 7.557], [1.412, 6.252, 7.345], [6.859, 7.661, 10.599], [8.758, 7.374, 5.128], [5.889, 7.017, 2.998]], "Ti": [[9.168, 2.952, 10.958], [8.125, 0.122, 1.561], [7.99, 3.894, 6.138], [0.934, 7.868, 4.005], [7.183, 4.53, 8.955], [0.008, 0.493, 1.271], [6.266, 11.073, 3.716]], "Zr": [[2.679, 5.133, 3.908], [5.828, 1.122, 6.715], [10.736, 4.825, 2.262], [2.843, 10.14, 2.617], [8.556, 10.487, 6.747], [4.511, 4.617, 7.259], [3.265, 2.18, 5.065], [6.049, 3.141, 3.099]]}}, "structure_relaxed_by_dft": {"cubic_cell_side_angstrom": 11.156, "positions_angstrom": {"O": [[6.028, 7.614, 1.273], [7.7, 7.316, 3.62], [3.911, 3.441, 3.265], [7.414, 3.598, 4.517], [4.953, 10.788, 8.045], [0.228, 5.072, 6.519], [11.02, 0.976, 2.995], [2.636, 3.234, 9.693], [3.927, 6.65, 3.489], [0.577, 7.765, 8.013], [6.071, 5.215, 2.948], [7.136, 1.378, 2.657], [4.762, 10.012, 10.588], [0.99, 6.175, 3.367], [5.213, 4.312, 9.342], [7.009, 9.078, 9.426], [10.593, 2.904, 9.731], [0.321, 0.099, 10.015], [9.82, 3.002, 6.247], [8.459, 8.212, 0.42], [3.01, 5.707, 8.212], [2.512, 6.81, 10.664], [0.782, 2.302, 7.836], [4.732, 6.271, 6.067], [1.576, 10.811, 1.235], [5.004, 7.428, 10.069], [1.137, 10.332, 7.407], [9.421, 1.455, 0.818], [9.3, 4.231, 0.988], [9.847, 10.248, 1.396], [8.933, 4.405, 8.181], [0.532, 8.735, 2.496], [5.44, 8.428, 4.405], [3.003, 4.197, 5.646], [3.791, 1.652, 0.649], [3.322, 8.708, 1.355], [2.702, 1.179, 3.173], [4.773, 10.633, 2.932], [2.715, 0.744, 8.943], [7.554, 10.116, 2.839], [8.096, 8.602, 6.318], [7.365, 0.206, 8.122], [3.597, 8.766, 6.928], [6.561, 4.787, 7.228], [10.034, 6.722, 2.011], [1.484, 3.846, 2.746], [2.428, 9.305, 9.365], [7.495, 6.088, 9.889], [5.928, 3.278, 1.014], [5.346, 1.676, 4.567], [3.304, 4.189, 0.663], [6.8, 10.898, 5.534], [0.688, 4.975, 0.488], [1.089, 2.109, 0.56], [10.157, 3.492, 3.662], [5.49, 1.561, 9.747], [9.777, 9.828, 8.254], [9.665, 0.457, 5.461], [7.627, 3.136, 10.06], [7.265, 2.393, 6.91], [10.557, 7.969, 4.982], [4.44, 2.633, 6.884], [7.216, 11.133, 0.101], [2.124, 6.779, 5.563], [8.703, 5.711, 5.835], [1.209, 2.075, 5.193], [3.443, 0.347, 6.049], [2.523, 8.957, 4.278], [0.698, 5.083, 8.922], [0.0, 8.447, 10.641]], "Ta": [[10.692, 3.789, 7.835], [2.573, 2.51, 1.809], [2.048, 5.035, 10.468], [6.17, 10.874, 9.66], [10.226, 8.35, 1.091], [3.95, 7.804, 5.371], [4.789, 2.985, 10.768], [1.305, 1.776, 9.592], [10.628, 1.939, 4.646], [3.555, 8.482, 10.672], [0.29, 9.544, 8.972], [3.03, 10.518, 7.605], [1.407, 6.273, 7.359], [6.866, 7.673, 10.626], [8.775, 7.367, 5.145], [5.889, 7.03, 3.008]], "Ti": [[9.189, 2.954, 10.961], [8.153, 0.147, 1.575], [8.015, 3.858, 6.152], [0.934, 7.886, 3.997], [7.196, 4.539, 8.99], [0.028, 0.497, 1.261], [6.294, 11.119, 3.724]], "Zr": [[2.679, 5.131, 3.91], [5.812, 1.091, 6.748], [10.764, 4.838, 2.247], [2.873, 10.169, 2.638], [8.566, 10.528, 6.747], [4.502, 4.622, 7.285], [3.279, 2.174, 5.085], [6.06, 3.151, 3.11]]}}, "run_times": ["melt and quench on the learned potential PET-MAD-S 1.6 (with VASP's single points, to correct its pressure), 6 runs (101 to 104 atoms): 7,155 to 9,514 s each on 4 vCPUs (AMD EPYC).", "r²SCAN+rVV10 relaxation in VASP, 6 runs (101 to 104 atoms): 836 to 4,045 s each on 16 vCPUs (AMD EPYC, Intel Xeon).", "r²SCAN response to a field in VASP, 4 runs (101 atoms): 1,517 to 2,894 s each on 16 vCPUs (AMD EPYC, Intel Xeon).", "r²SCAN+rVV10 force constants in VASP, 4 runs (101 atoms): 440 to 770 s each on 16 vCPUs (AMD EPYC).", "r²SCAN+rVV10 elastic constants in VASP, 6 runs (101 to 104 atoms): 1,084 to 1,925 s each on 16 vCPUs (AMD EPYC, Intel Xeon).", "HSE06 levels in VASP, 4 runs (101 atoms): 216 to 322 s each on 16 vCPUs (AMD EPYC, Intel Xeon).", "r²SCAN optical spectrum in VASP, 4 runs (101 atoms): 733 to 838 s each on 16 vCPUs (AMD EPYC, Intel Xeon)."]}